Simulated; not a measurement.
{"formula": "GdB6", "space_group": "Pm-3m", "property": "relaxed structure and ground state", "method": {"name": "RPBE", "program": "dft", "in_general": "The crystal is relaxed with density functional theory in a plane-wave PAW code, using RPBE, a GGA functional, with spin. DFT starts from a learned potential's guess (PET-MAD or PET-OMat) where that lies near the starting structure, and from the starting structure too where the guess goes far. A few collinear magnetic orders are tried wherever a moment survives, and the relaxation keeps the starting symmetry unless such an order lowers it. All this is at 0 K, for perfectly ordered crystals, without zero-point energy, spin–orbit coupling, a Hubbard U or long-range dispersion forces."}, "values": {"volume_Å3_per_atom": 10.15, "density_g_per_cm3": 5.19, "formation_energy_eV_per_atom": -0.455, "band_gap_eV": 0.0, "magnetic_order": "antiferromagnetic", "net_spin_moment_μB_per_formula_unit": 0.0, "largest_atomic_spin_moment_μB": 6.78}, "structure": {"cell": {"a": 4.142}, "sites": [["Gd", "1a", 0, 0, 0], ["B", "6f", 0.1992, 0.5, 0.5]], "relaxed_in": "RPBE", "starting_structure": "a measured one from the Crystallography Open Database", "before_relaxation": {"space_group": "Pm-3m", "cell": {"a": 4.112}, "sites": [["Gd", "1a", 0, 0, 0], ["B", "6f", 0.207, 0.5, 0.5]]}}, "measured": ["Measured at an unlisted temperature: a = 4.112 Å (Comptes Rendus Hebdomadaires des Seances de l'Academie des Sciences 234, 2621, 1952; COD 1009053). The relaxed volume is 2.2% larger. In the measured cell, the relaxed fractional coordinates put every atom within 0.04 Å of its measured place."], "notes_on_the_results": {"notes": ["Relaxed GdB₆: space group Pm-3m, 7 atoms in the primitive cell, 10.15 Å³ per atom, 5.19 g/cm³", "Neighbours: Gd has 24 B at 3.04 Å. B has 5 B (1 at 1.65 and 4 at 1.76 Å) and 4 Gd at 3.04 Å.", "Formation energy: −0.455 eV per atom, from ferromagnetic hcp Gd (space group P6_3/mmc) and α-rhombohedral B (space group R-3m).", "Magnetism: antiferromagnetic, with no net moment. Spins are opposed in 2/3 of the Gd–Gd pairs at 4.14 Å and in 2/3 at 5.86 Å. The spins form alternating (110) layers, 2.9 Å apart. The moments within atomic spheres, whose radii are about 0.4 of each atom's shortest bond and so grow with it, are Gd ±6.78 μB.", "This is the lowest state found from four collinear starts. On the structure relaxed from parallel spins, rougher runs with fewer k-points give the states these energies in meV per Gd, by the share of Gd–Gd pairs that are opposed: this order (2/3 at 4.14 Å), −2.9; parallel, 0; all at 4.14 Å, +4.5; 1/3 at 4.14 Å, +11.5. With the full k-points, and relaxed only where that promised a gain, this state lies 8.0 meV per Gd below parallel spins. This order promised next to none, so its structure is the one to which the parallel start relaxed.", "Band gap (RPBE): none, so it is a metal. Its electrons could fill whole bands, but these overlap the next by at least 1.78 eV. The density of states at the Fermi level, averaged over about 0.1 eV, is 0.27 per eV per atom."]}, "run_times": {"this_calculation": ["RPBE single point, 8 runs (spin-polarised): from 1 s (7 atoms, 128 k-points) to 57 s (14 atoms, 686 k-points) on 4 vCPUs, summing to 1.9 min.", "RPBE relaxation (7 atoms, 9×9×9 k-mesh, spin-polarised, 6 steps): 38 s on 4 vCPUs (Intel Xeon).", "RPBE single point with band energies (14 atoms, 686 k-points, bands at 163 k-points, spin-polarised): 19 s on 16 vCPUs (AMD EPYC).", "Together these used 15 vCPU-minutes."]}}